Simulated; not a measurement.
{"formula": "AlTa(PO4)2(SO4)", "space_group": "Cc", "property": "electronic permittivity and Born charges", "method": {"name": "HSE06 perturbation theory, with the ions held, on the structure from r²SCAN", "program": "dft", "known_error": "In our tests of HSE06 on 19 crystals without moments, the electronic permittivity was typically 2% from the measured one, and at worst 35% too low."}, "notes": ["The indices and the reflectance, at normal incidence, hold well below the gap and above the vibrations, and the polarisability is by Clausius and Mossotti's relation. A single permittivity is a mean over directions, and the single index and the reflectance follow from the mean electronic permittivity. The principal indices are listed lowest first, and the birefringence is their spread.", "Tensors have x along a and y in the plane of a and b, and a Born tensor is that of the atom at its site's listed position, with a row for each direction of the field. An element's sites are numbered in the structure's order.", "The structure's stability wasn't tested in HSE06.", "The values leave out spin–orbit coupling.", "The remaining notes are on the crystal's structure and ground state.", "In a wide-gap oxide of Ti, V, Nb, Ta, Mo or W, the gap in r²SCAN is typically 0 to 15% below the measured edge of absorption, by our tests."], "structure": {"cell": {"a": 14.701, "b": 8.468, "c": 8.758, "beta": 124.3}, "sites": [["Al", "4a", -0.003, 0.2479, -0.0013], ["Ta", "4a", 0.217, 0.2587, 0.6467], ["P", "4a", 0.0934, 0.4697, 0.8118], ["P", "4a", 0.4675, 0.4091, 0.8063], ["S", "4a", 0.254, 0.1159, 0.3194], ["O", "4a", 0.0311, 0.3689, 0.8616], ["O", "4a", 0.024, 0.424, 0.1493], ["O", "4a", 0.0717, 0.1712, 0.4741], ["O", "4a", 0.1518, 0.1801, 0.1647], ["O", "4a", 0.1682, 0.3623, 0.7792], ["O", "4a", 0.1822, 0.4319, 0.483], ["O", "4a", 0.2638, 0.1329, 0.4963], ["O", "4a", 0.258, 0.0588, 0.798], ["O", "4a", 0.346, 0.1889, 0.3283], ["O", "4a", 0.3685, 0.3284, 0.7974], ["O", "4a", 0.4696, 0.4182, 0.3427], ["O", "4a", 0.4596, 0.3739, 0.631]], "relaxed_in": "r²SCAN", "starting_structure": "a calculated one from the Materials Project"}, "values": {"electronic_permittivity": 2.71, "refractive_index": 1.65, "principal_refractive_indices": [1.627, 1.648, 1.665], "birefringence": 0.038, "reflectance_below_the_gap": 0.06, "electronic_polarisability_Å3_per_formula_unit": 19.5, "electronic_permittivity_tensor": [[2.76, 0, 0.04], [0, 2.72, 0], [0.04, 0, 2.66]], "born_charges_e": [{"site": "Al", "mean": 3.59, "tensor": [[3.66, 0.31, 0.14], [-0.36, 3.63, -0.01], [-0.06, -0.06, 3.5]]}, {"site": "Ta", "mean": 6.66, "tensor": [[6.82, 0.25, 0.36], [-0.05, 6.6, -0.1], [-0.07, 0.05, 6.56]]}, {"site": "P1", "mean": 4.15, "tensor": [[3.99, -0.56, -0.55], [-0.18, 4.42, 0.73], [-0.83, 0.74, 4.04]]}, {"site": "P2", "mean": 4.19, "tensor": [[4.84, -0.11, 0.73], [-0.09, 3.76, -0.12], [1.27, 0.49, 3.95]]}, {"site": "S", "mean": 4.22, "tensor": [[4.05, -0.24, -0.46], [-0.46, 4.62, 0.63], [0.06, 1.15, 3.99]]}, {"site": "O1", "mean": -1.73, "tensor": [[-2.08, -0.76, 0.56], [-0.7, -1.75, 0.28], [0.61, 0.3, -1.38]]}, {"site": "O2", "mean": -1.63, "tensor": [[-1.16, -0.24, -0.1], [-0.03, -1.83, -0.57], [0.05, -0.57, -1.89]]}, {"site": "O3", "mean": -2.23, "tensor": [[-2.39, -0.98, -1.71], [-0.8, -1.57, -0.95], [-1.45, -0.91, -2.74]]}, {"site": "O4", "mean": -1.49, "tensor": [[-1.5, 0.37, -0.65], [0.51, -1.25, 0.43], [-0.64, 0.26, -1.73]]}, {"site": "O5", "mean": -2.28, "tensor": [[-3.08, 1.47, 1.03], [1.69, -2.13, -0.8], [1.56, -1.02, -1.65]]}, {"site": "O6", "mean": -2.14, "tensor": [[-1.03, -0.24, 0.21], [0.07, -2.7, 1.8], [-0.01, 1.61, -2.7]]}, {"site": "O7", "mean": -1.91, "tensor": [[-2.03, 0.59, 1.33], [0.8, -1.34, -0.91], [1.14, -0.66, -2.37]]}, {"site": "O8", "mean": -2.14, "tensor": [[-0.93, -0.48, 0.18], [-0.36, -4.03, 1.17], [0.13, 1.57, -1.46]]}, {"site": "O9", "mean": -1.56, "tensor": [[-2.29, -0.55, -0.37], [-0.61, -1.24, -0.27], [-0.52, -0.38, -1.15]]}, {"site": "O10", "mean": -2.28, "tensor": [[-3.8, -1.15, -1.21], [-0.86, -1.35, -0.33], [-1.57, -0.65, -1.68]]}, {"site": "O11", "mean": -1.76, "tensor": [[-1.26, -0.17, -0.03], [-0.29, -2.63, 0.58], [-0.06, 0.65, -1.38]]}, {"site": "O12", "mean": -1.65, "tensor": [[-1.81, 0.35, 0.54], [0.14, -1.23, -0.19], [0.39, -0.36, -1.92]]}]}, "ground_state": {"method": "r²SCAN", "program": "dft", "energy_above_hull_meV_per_atom": 25, "magnetic_order": "none"}, "run_times": {"this_property": ["HSE06 single point (34 atoms, 9 k-points): 20 s on 16 vCPUs (AMD EPYC).", "HSE06 DFPT permittivity and Born charges with their ground state (34 atoms, 9 k-points, further k-points of its own for the field's response): 93 s on 16 vCPUs (AMD EPYC).", "Together these used 30 vCPU-minutes."]}}